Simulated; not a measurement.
{"formula": "Hg2SnF6", "space_group": "P-1", "property": "electric field gradients and quadrupole couplings", "method": {"name": "r²SCAN+rVV10", "program": "dft", "known_error": "These runs use's own PAW data, which differ from the ground state's."}, "notes": ["The gradients are for atoms at rest. Vzz is the tensor's principal value of largest size. A coupling is the size of eQVzz/h, for the isotope's tabulated quadrupole moment Q (Stone, IAEA, INDC(NDS)-0833, 2021). A site's number counts its element's sites in the structure's order.", "Spin–orbit coupling is left out, which can move the gradients at and beside Hg and Sn. In our tests it moved some heavy elements' by next to nothing, and Bi's in Bi₂Se₃ by over half.", "We haven't compared a gradient at Hg with measurement, so the known error doesn't cover it.", "The remaining notes are on the crystal's structure and ground state.", "The gap of a halide in r²SCAN+rVV10 is typically 25 to 35% too narrow, by our tests."], "caution": "The crystal's structure or ground state is in some doubt; see the notes after the results.", "structure": {"cell": {"a": 5.176, "b": 5.853, "c": 4.986, "alpha": 79.82, "beta": 95.21, "gamma": 77.13}, "sites": [["Hg", "2i", 0.3824, 0.3493, 0.4277], ["Sn", "1a", 0, 0, 0], ["F", "2i", 0.0568, 0.3013, 0.796], ["F", "2i", 0.1924, 0.062, 0.3402], ["F", "2i", 0.3443, 0.8214, 0.9292]], "relaxed_in": "r²SCAN+rVV10", "starting_structure": "a guess, made by putting other elements into another crystal's structure, and relaxing or resizing it with learned potentials"}, "values": {"sites": {"Hg": {"Vzz_1e21_V_per_m2": -31.3, "asymmetry": 0.45, "Vzz_axis": "towards a neighbouring F", "isotope": "201Hg", "quadrupole_coupling_size_MHz": 293, "highest_NQR_line_MHz": 151}, "Sn": {"Vzz_1e21_V_per_m2": 10.6, "asymmetry": 0.41}, "F1": {"Vzz_1e21_V_per_m2": 11.3, "asymmetry": 0.17}, "F2": {"Vzz_1e21_V_per_m2": 12.2, "asymmetry": 0.4}, "F3": {"Vzz_1e21_V_per_m2": 13.0, "asymmetry": 0.09}}}, "ground_state": {"method": "r²SCAN+rVV10", "program": "dft", "energy_above_hull_meV_per_atom": 0, "magnetic_order": "none"}, "notes_on_the_results": {"notes": ["The remaining notes are on the crystal's structure and ground state.", "The crystal's relaxation moved far from the starting structure."]}, "run_times": {"this_property": ["r²SCAN+rVV10 single point with electric field gradients (9 atoms, 280 k-points): 30 s on 4 vCPUs (Intel Xeon)."]}}